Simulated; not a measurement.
{"formula": "Ca2MnO4", "space_group": "Cmce", "property": "band gap and magnetic moments under pressure", "method": {"name": "r²SCAN+U (U = 1.7 eV on Mn), from cells of slightly less and more volume with the shape and atoms relaxed, at 0 K", "program": "dft", "known_error": "In our tests of r²SCAN on nine mostly stiff crystals without moments, the gap's dE/d ln V was on average 1.0 eV from the measured one and its dE/dP 7 meV per GPa, though a soft crystal's error per GPa can be many times that, and those tests say nothing of a magnet's slopes."}, "notes": ["The remaining notes are on the crystal's structure and ground state.", "In our tests on oxides, the gap in r²SCAN with a U missed measured ones by 0.5 eV on average, and was about as often too wide as too narrow.", "r²SCAN+U can choose the wrong magnetic order, or give one to a crystal that really has none."], "values": {"gap_slope_with_pressure_meV_per_GPa": 30.4, "gap_slope_with_log_volume_eV": -4.75, "least_direct_gap_slope_with_log_volume_eV": -4.75, "log_moment_slope_with_log_volume": 0.44, "hydrostatic_bulk_modulus_GPa": 156}, "structure": {"cell": {"a": 12.068, "b": 5.169, "c": 5.169}, "sites": [["Ca", "8d", 0.3514, 0, 0], ["Mn", "4a", 0, 0, 0], ["O", "8d", 0.161, 0, 0], ["O", "8f", 0, 0.2053, 0.2947]], "relaxed_in": "r²SCAN+U (U = 1.7 eV on Mn)", "starting_structure": "a calculated one from the Open Quantum Materials Database"}, "ground_state": {"method": "r²SCAN+U", "program": "dft", "energy_above_hull_meV_per_atom": 0, "band_gap_eV": 1.6, "magnetic_order": "antiferromagnetic"}, "notes_on_the_results": {"notes": ["With 2% less and more volume (steps of 0.02 in ln V), and the shape and atoms relaxed, in the same magnetic order, the pressure changes by +3.27 and −2.98 GPa, which is a bulk modulus of 156 GPa. Each 1% of volume changes a by 0.29%, b by 0.36% and c by 0.36%.", "The r²SCAN+U gap changes by +94 meV when squeezed and by −95 meV when stretched, so dE/d ln V is −4.75 eV and dE/dP is 30.4 meV per GPa.", "The gap stays direct, so the least direct gap has nearly the same slope.", "The integral of the spin density's size, which is 0.45 μB per atom, changes by −0.87% when squeezed and by +0.89% when stretched, so d ln m/d ln V is 0.44."]}, "run_times": {"this_property": ["r²SCAN+U relaxation in a fixed cell, 6 runs (14 atoms, 216 k-points, spin-polarised): from 17 s (1 step) to 37 s (3 steps) on 16 vCPUs (Intel Xeon), summing to 2.8 min.", "r²SCAN+U single point with band energies, 3 runs (14 atoms, 216 k-points, bands at 69 k-points, spin-polarised): 22 to 29 s each on 16 vCPUs (Intel Xeon), summing to 73 s.", "Together these used 63 vCPU-minutes."]}}